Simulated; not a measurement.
{"formula": "Si(PO4)(OH)", "space_group": "C2/c", "property": "electric field gradients and quadrupole couplings", "method": {"name": "r²SCAN", "program": "dft", "known_error": "In our tests on 74 crystals, 83 quadrupole couplings of various elements lay typically 10% from the measured ones, and within 25% four times in five, though small ones can be far off."}, "notes": ["The gradients are for atoms at rest. Vzz is the tensor's principal value of largest size. A coupling is the size of eQVzz/h, for the isotope's tabulated quadrupole moment Q (Stone, IAEA, INDC(NDS)-0833, 2021). A site's number counts its element's sites in the structure's order.", "Our tests had no ²H. Where water or a CH₃, NH₃ or NH₄ group turns, a measured coupling is an average, and can be far smaller.", "The remaining notes are on the crystal's structure and ground state.", "The gap in r²SCAN is typically 20 to 30% too narrow, by our tests."], "caution": "Some of these results are doubtful; see the notes after them.", "structure": {"cell": {"a": 6.854, "b": 6.91, "c": 6.86, "beta": 119.65}, "sites": [["H", "4e", 0, 0.5248, 0.25], ["Si", "4c", 0.25, 0.25, 0], ["P", "4e", 0, 0.12, 0.25], ["O", "4e", 0, 0.6655, 0.25], ["O", "8f", 0.1022, 0.2566, 0.1504], ["O", "8f", 0.1793, 0.0089, 0.9317]], "relaxed_in": "r²SCAN", "starting_structure": "a calculated one from the Materials Project"}, "values": {"sites": {"H": {"Vzz_1e21_V_per_m2": 3.8, "asymmetry": 0.16, "isotope": "2H", "quadrupole_coupling_size_MHz": 0.262, "highest_NQR_line_MHz": 0.207}, "Si": {"Vzz_1e21_V_per_m2": 1.39, "asymmetry": 0.83}, "P": {"Vzz_1e21_V_per_m2": 1.56, "asymmetry": 0.62}, "O1": {"Vzz_1e21_V_per_m2": -15.3, "asymmetry": 0.37, "Vzz_axis": "at 90° to the line to its nearest atom, an H", "isotope": "17O", "quadrupole_coupling_size_MHz": 9.47, "highest_NQR_line_MHz": 2.77}, "O2": {"Vzz_1e21_V_per_m2": 12.1, "asymmetry": 0.24, "Vzz_axis": "at 12° to its shortest bond (to P)", "isotope": "17O", "quadrupole_coupling_size_MHz": 7.49, "highest_NQR_line_MHz": 2.22}, "O3": {"Vzz_1e21_V_per_m2": 12.2, "asymmetry": 0.24, "Vzz_axis": "at 14° to its shortest bond (to P)", "isotope": "17O", "quadrupole_coupling_size_MHz": 7.56, "highest_NQR_line_MHz": 2.24}}}, "ground_state": {"method": "r²SCAN", "program": "dft", "energy_above_hull_meV_per_atom": 16, "magnetic_order": "none"}, "notes_on_the_results": {"notes": ["By Löwdin's projections, O1's p orbital along the axis of Vzz holds 1.93 electrons, and the two across it 1.58 each on average; O2's p orbital along the axis of Vzz holds 1.51 electrons, and the two across it 1.81 each on average; O3's p orbital along the axis of Vzz holds 1.52 electrons, and the two across it 1.82 each on average. These counts move charge from anions to cations, so they compare only between sites with like neighbours, and to about 0.03 electron. In our tests such counts followed large changes of a gradient, but not always those of about 10%.", "Where the asymmetry is near 1, Vzz's sign and axis say little.", "The remaining notes are on the crystal's structure and ground state.", "The crystal's relaxation began in space group P2_1/c with 32 atoms in the primitive cell, and ended within 0.03 Å of the higher symmetry of space group C2/c."]}, "run_times": {"this_property": ["r²SCAN single point with electric field gradients (16 atoms, 256 k-points): 12 s on 4 vCPUs (AMD EPYC).", "r²SCAN single point (16 atoms, 256 k-points): 17 s on 4 vCPUs (AMD EPYC).", "Together these used 1.9 vCPU-minutes."]}}